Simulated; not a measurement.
{"material": "amorphous Fe₅₇B₂₅Hf₁₈", "nominal_atomic_percent": {"B": 25.0, "Fe": 57.0, "Hf": 18.0}, "how_its_cells_were_made": "The learned potential PET-OMat-S 1.0 cooled 4 melts of about 100 atoms (starting temperature 3700 to 4300 K) at 100 to 120 K/ps, with its pressure corrected to DFT's, to 45% of their starting temperature, and then to 300 K in a few ps. VASP, in r²SCAN at one k-point, with collinear spin from a ferromagnetic start, then relaxed each glass's atoms and volume at 0 K. So fast a quench leaves more disorder than a real glass has, and the composition may really crystallise or unmix.", "cell": "Number 3 of 4. One cell's values scatter about the glass's.", "atoms_in_the_cell": {"B": 24, "Fe": 56, "Hf": 18}, "structure": {"method": "A learned potential's quench, relaxed in r²SCAN by VASP.", "cubic_cell_side_angstrom": 10.5, "positions_angstrom": {"B": [[0.28, 8.6, 7.81], [5.95, 5.76, 9.23], [5.01, 10.36, 1.31], [9.43, 6.06, 2.82], [9.68, 8.67, 1.08], [6.44, 0.6, 0.7], [4.21, 3.96, 4.51], [7.66, 2.33, 8.4], [9.49, 5.43, 1.02], [7.35, 7.27, 6.02], [4.06, 5.12, 5.86], [0.72, 7.01, 7.32], [6.84, 3.98, 8.78], [8.27, 9.07, 2.15], [3.37, 2.06, 1.21], [8.73, 8.06, 5.02], [7.72, 3.97, 4.83], [7.5, 8.01, 7.67], [5.0, 9.78, 6.82], [0.62, 3.18, 9.41], [3.27, 9.3, 3.95], [9.68, 5.69, 7.14], [9.8, 2.63, 2.72], [2.28, 1.81, 6.45]], "Fe": [[9.24, 7.56, 6.82], [1.45, 9.01, 1.36], [9.81, 3.19, 0.61], [5.16, 4.66, 7.67], [8.27, 7.13, 1.27], [7.2, 2.38, 10.33], [7.02, 7.51, 9.55], [5.98, 2.88, 4.14], [4.72, 7.52, 9.92], [4.4, 2.96, 6.24], [9.42, 1.34, 9.41], [4.09, 7.23, 4.64], [6.4, 8.83, 0.99], [9.86, 8.14, 3.2], [7.2, 9.35, 6.05], [0.78, 5.15, 10.27], [4.45, 1.13, 10.17], [5.0, 9.37, 4.92], [0.89, 0.14, 7.62], [8.77, 10.08, 4.24], [8.46, 5.89, 5.03], [0.86, 4.94, 7.91], [5.12, 5.23, 3.0], [10.31, 9.37, 5.79], [7.94, 1.77, 1.88], [2.29, 3.55, 0.39], [8.24, 10.1, 0.24], [2.66, 6.08, 6.91], [0.56, 2.47, 7.48], [4.47, 8.41, 2.41], [6.08, 5.28, 5.24], [1.95, 3.85, 5.64], [0.07, 9.44, 9.89], [3.45, 3.52, 2.65], [6.05, 1.05, 5.95], [7.55, 5.74, 7.64], [8.31, 2.09, 4.27], [1.55, 2.0, 2.32], [6.01, 6.34, 1.03], [7.75, 5.09, 10.28], [1.26, 9.82, 3.87], [2.07, 7.64, 3.26], [3.86, 9.4, 8.59], [3.88, 0.87, 7.45], [0.39, 6.97, 1.33], [3.58, 5.58, 9.18], [9.52, 3.85, 6.25], [9.13, 3.86, 8.66], [2.86, 5.46, 4.09], [5.36, 2.01, 1.9], [7.07, 3.28, 6.64], [5.57, 2.32, 8.34], [9.67, 4.16, 4.09], [3.61, 9.24, 0.35], [8.96, 9.5, 8.23], [3.21, 0.2, 2.22]], "Hf": [[5.07, 3.91, 0.2], [10.08, 0.37, 1.98], [7.69, 4.36, 2.36], [3.14, 6.22, 1.32], [1.7, 0.94, 10.13], [3.6, 1.28, 4.48], [6.88, 7.47, 3.52], [2.91, 3.25, 8.37], [8.78, 1.08, 6.75], [6.45, 0.08, 3.22], [0.9, 4.55, 2.46], [2.5, 8.9, 6.24], [6.46, 10.24, 8.74], [0.52, 6.35, 5.02], [1.98, 7.67, 9.29], [9.52, 6.99, 9.4], [5.19, 7.34, 7.19], [0.47, 1.68, 4.77]]}}, "density": {"method": "The volume that VASP's r²SCAN gave after the learned potential's quench.", "known_error": "Against 31 measured amorphous metals it was 3% high on average, and its root-mean-square error in a change was 9%.", "g_per_cm3": 9.47}}